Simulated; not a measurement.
{"series": "Capture at the levels of Li_Ga–S_O in β-Ga₂O₃", "what_changes": "the charge", "about": "These values are gathered from the members' own records, and the series may have further members that aren't given here. A pair of members is compared in the methods that have both. The methods disagree on it if two put it in opposite orders, each by more than any stated margin, and it's otherwise too close to tell if one is within that margin. Signs are counted likewise. A percentage is null where the mean size is within the margin. Agreement between methods doesn't show that they're right.", "quantities": [{"quantity": "the level above the valence band, in eV", "methods_and_checks": ["DFT, in supercells of 120 to 224 sites, with the screened hybrid HSE06, r²SCAN with 1/ε∞ of exact exchange (DD-r²SCAN), the middle-range hybrid HISS and plain r²SCAN. Each has its own band edges and its own curves, along the line between the two charges' minima. A small v is a vacancy. HSE06's levels passed their lab check, missing 55 measured ones, mostly in Si, Ge and GaN, by 0.13 eV on average (10% of the gap), while HISS's and r²SCAN's failed it. HSE06's differences within a host missed by 0.14 eV, nearly their own mean size, its only three in oxides were about 0.4 eV too shallow, and no gate oxide or silicon nitride was checked."], "members": [{"member": "(+3/+2)", "note": "It lies on site 2 of Ga's 2 kinds (6 O at a mean 2.00 Å in the crystal) and site 2 of O's 3 kinds (4 Ga at a mean 2.01 Å in the crystal). +3 is never the stable charge. Its own record has further notes. In Li_Ga–S_O(+3), Li has left its site. In Li_Ga–S_O(+3), S has left its site. In Li_Ga–S_O(+2), Li has left its site. In Li_Ga–S_O(+2), S has left its site. Its +3 is a form that was reached from a neighbouring charge, 0.19 eV (5% of the gap) under the search's, and other members may have such a form uncounted.", "HSE06": 1.77, "DD-r²SCAN": 2.52, "HISS": 2.36, "r²SCAN": 0.92}, {"member": "(+1/0)", "note": "It lies on site 1 of Ga's 2 kinds (4 O at a mean 1.84 Å in the crystal) and site 1 of O's 3 kinds (3 Ga at a mean 1.91 Å in the crystal). +1 is never the stable charge. Its own record has further notes. In Li_Ga–S_O(+1), Li has left its site. In Li_Ga–S_O(0), Li has left its site.", "HSE06": 2.03, "DD-r²SCAN": 2.77, "HISS": 2.68, "r²SCAN": 1.24}, {"member": "(0/-1)", "note": "It lies on site 1 of Ga's 2 kinds (4 O at a mean 1.84 Å in the crystal) and site 1 of O's 3 kinds (3 Ga at a mean 1.91 Å in the crystal). -1 is never the stable charge. Its own record has further notes. In Li_Ga–S_O(0), Li has left its site.", "HSE06": 2.55, "DD-r²SCAN": 3.07, "HISS": 3.12, "r²SCAN": 1.47}, {"member": "(-1/-2)", "note": "It lies on site 1 of Ga's 2 kinds (4 O at a mean 1.84 Å in the crystal) and site 1 of O's 3 kinds (3 Ga at a mean 1.91 Å in the crystal). -1 is never the stable charge.", "HSE06": 2.52, "DD-r²SCAN": 3.26, "HISS": 3.17, "r²SCAN": 1.78}], "agreement": {"margin": 0.03, "all methods": {"on_each_member's_sign": {"agree": 4, "disagree": 0}, "on_each_pair's_order": {"agree": 5, "disagree": 0}}, "DD-r²SCAN against HSE06": {"on_each_member's_sign": {"agree": 4, "disagree": 0}, "on_each_pair's_order": {"agree": 5, "disagree": 0}, "mean_difference": 0.688, "mean_absolute_difference_as_percent_of_the_mean_size": 31.0, "mean_absolute_difference_in_changes_between_members_as_percent_of_their_mean_size": 24.4}, "HISS against HSE06": {"on_each_member's_sign": {"agree": 4, "disagree": 0}, "on_each_pair's_order": {"agree": 5, "disagree": 0}, "mean_difference": 0.615, "mean_absolute_difference_as_percent_of_the_mean_size": 27.7, "mean_absolute_difference_in_changes_between_members_as_percent_of_their_mean_size": 10.6}, "r²SCAN against HSE06": {"on_each_member's_sign": {"agree": 4, "disagree": 0}, "on_each_pair's_order": {"agree": 5, "disagree": 0}, "mean_difference": -0.865, "mean_absolute_difference_as_percent_of_the_mean_size": 39.0, "mean_absolute_difference_in_changes_between_members_as_percent_of_their_mean_size": 38.2}}}, {"quantity": "the mean of the two charges' relaxation energies, in eV", "methods_and_checks": ["DFT, in supercells of 120 to 224 sites, with the screened hybrid HSE06, r²SCAN with 1/ε∞ of exact exchange (DD-r²SCAN), the middle-range hybrid HISS and plain r²SCAN. Each has its own band edges and its own curves, along the line between the two charges' minima. A small v is a vacancy. These missed their lab check: 20 in HSE06, mostly in GaN, were too large by 0.17 eV on average (53% of their mean), as an offset and not a factor, though changes within a host were good to 28%."], "members": [{"member": "(+3/+2)", "note": "It lies on site 2 of Ga's 2 kinds (6 O at a mean 2.00 Å in the crystal) and site 2 of O's 3 kinds (4 Ga at a mean 2.01 Å in the crystal). +3 is never the stable charge. Its own record has further notes. In Li_Ga–S_O(+3), Li has left its site. In Li_Ga–S_O(+3), S has left its site. In Li_Ga–S_O(+2), Li has left its site. In Li_Ga–S_O(+2), S has left its site. Its +3 is a form that was reached from a neighbouring charge, 0.19 eV (5% of the gap) under the search's, and other members may have such a form uncounted. r²SCAN's rests on an extended curve.", "HSE06": 1.73, "DD-r²SCAN": 1.82, "HISS": 1.86, "r²SCAN": 1.58}, {"member": "(+1/0)", "note": "It lies on site 1 of Ga's 2 kinds (4 O at a mean 1.84 Å in the crystal) and site 1 of O's 3 kinds (3 Ga at a mean 1.91 Å in the crystal). +1 is never the stable charge. Its own record has further notes. In Li_Ga–S_O(+1), Li has left its site. In Li_Ga–S_O(0), Li has left its site.", "HSE06": 1.2, "DD-r²SCAN": 1.27, "HISS": 1.3, "r²SCAN": 1.07}, {"member": "(0/-1)", "note": "It lies on site 1 of Ga's 2 kinds (4 O at a mean 1.84 Å in the crystal) and site 1 of O's 3 kinds (3 Ga at a mean 1.91 Å in the crystal). -1 is never the stable charge. Its own record has further notes. In Li_Ga–S_O(0), Li has left its site. HSE06's, DD-r²SCAN's, HISS's and r²SCAN's rest on an extended curve.", "HSE06": 2.66, "DD-r²SCAN": 2.97, "HISS": 3.18, "r²SCAN": 2.21}, {"member": "(-1/-2)", "note": "It lies on site 1 of Ga's 2 kinds (4 O at a mean 1.84 Å in the crystal) and site 1 of O's 3 kinds (3 Ga at a mean 1.91 Å in the crystal). -1 is never the stable charge.", "HSE06": 1.1, "DD-r²SCAN": 1.15, "HISS": 1.18, "r²SCAN": 0.97}], "agreement": {"margin": 0.03, "all methods": {"on_each_member's_sign": {"agree": 4, "disagree": 0}, "on_each_pair's_order": {"agree": 6, "disagree": 0}}, "DD-r²SCAN against HSE06": {"on_each_member's_sign": {"agree": 4, "disagree": 0}, "on_each_pair's_order": {"agree": 6, "disagree": 0}, "mean_difference": 0.13, "mean_absolute_difference_as_percent_of_the_mean_size": 7.8, "mean_absolute_difference_in_changes_between_members_as_percent_of_their_mean_size": 15.4}, "HISS against HSE06": {"on_each_member's_sign": {"agree": 4, "disagree": 0}, "on_each_pair's_order": {"agree": 6, "disagree": 0}, "mean_difference": 0.208, "mean_absolute_difference_as_percent_of_the_mean_size": 12.4, "mean_absolute_difference_in_changes_between_members_as_percent_of_their_mean_size": 25.9}, "r²SCAN against HSE06": {"on_each_member's_sign": {"agree": 4, "disagree": 0}, "on_each_pair's_order": {"agree": 6, "disagree": 0}, "mean_difference": -0.215, "mean_absolute_difference_as_percent_of_the_mean_size": 12.9, "mean_absolute_difference_in_changes_between_members_as_percent_of_their_mean_size": 18.8}}}, {"quantity": "the classical barrier to capturing an electron, in eV, where the level is in the gap and the curves give one under 2.5", "methods_and_checks": ["DFT, in supercells of 120 to 224 sites, with the screened hybrid HSE06, r²SCAN with 1/ε∞ of exact exchange (DD-r²SCAN), the middle-range hybrid HISS and plain r²SCAN. Each has its own band edges and its own curves, along the line between the two charges' minima. A small v is a vacancy. These missed their lab check: half of 16 in HSE06 were 0.12 to 2.3 eV where the measured activation energy is under 0.09, so a high one doesn't show that the real capture is slow."], "members": [{"member": "(+3/+2)", "note": "It lies on site 2 of Ga's 2 kinds (6 O at a mean 2.00 Å in the crystal) and site 2 of O's 3 kinds (4 Ga at a mean 2.01 Å in the crystal). +3 is never the stable charge. Its own record has further notes. In Li_Ga–S_O(+3), Li has left its site. In Li_Ga–S_O(+3), S has left its site. In Li_Ga–S_O(+2), Li has left its site. In Li_Ga–S_O(+2), S has left its site. Its +3 is a form that was reached from a neighbouring charge, 0.19 eV (5% of the gap) under the search's, and other members may have such a form uncounted."}, {"member": "(+1/0)", "note": "It lies on site 1 of Ga's 2 kinds (4 O at a mean 1.84 Å in the crystal) and site 1 of O's 3 kinds (3 Ga at a mean 1.91 Å in the crystal). +1 is never the stable charge. Its own record has further notes. In Li_Ga–S_O(+1), Li has left its site. In Li_Ga–S_O(0), Li has left its site."}, {"member": "(0/-1)", "note": "It lies on site 1 of Ga's 2 kinds (4 O at a mean 1.84 Å in the crystal) and site 1 of O's 3 kinds (3 Ga at a mean 1.91 Å in the crystal). -1 is never the stable charge. Its own record has further notes. In Li_Ga–S_O(0), Li has left its site."}, {"member": "(-1/-2)", "note": "It lies on site 1 of Ga's 2 kinds (4 O at a mean 1.84 Å in the crystal) and site 1 of O's 3 kinds (3 Ga at a mean 1.91 Å in the crystal). -1 is never the stable charge.", "HSE06": 0.07, "r²SCAN": 0.01}]}, {"quantity": "the classical barrier to capturing a hole, in eV, where the level is in the gap and the curves give one under 2.5", "methods_and_checks": ["DFT, in supercells of 120 to 224 sites, with the screened hybrid HSE06, r²SCAN with 1/ε∞ of exact exchange (DD-r²SCAN), the middle-range hybrid HISS and plain r²SCAN. Each has its own band edges and its own curves, along the line between the two charges' minima. A small v is a vacancy. These missed their lab check: half of 16 in HSE06 were 0.12 to 2.3 eV where the measured activation energy is under 0.09, so a high one doesn't show that the real capture is slow."], "members": [{"member": "(+3/+2)", "note": "It lies on site 2 of Ga's 2 kinds (6 O at a mean 2.00 Å in the crystal) and site 2 of O's 3 kinds (4 Ga at a mean 2.01 Å in the crystal). +3 is never the stable charge. Its own record has further notes. In Li_Ga–S_O(+3), Li has left its site. In Li_Ga–S_O(+3), S has left its site. In Li_Ga–S_O(+2), Li has left its site. In Li_Ga–S_O(+2), S has left its site. Its +3 is a form that was reached from a neighbouring charge, 0.19 eV (5% of the gap) under the search's, and other members may have such a form uncounted.", "HSE06": 0.0, "HISS": 0.04}, {"member": "(+1/0)", "note": "It lies on site 1 of Ga's 2 kinds (4 O at a mean 1.84 Å in the crystal) and site 1 of O's 3 kinds (3 Ga at a mean 1.91 Å in the crystal). +1 is never the stable charge. Its own record has further notes. In Li_Ga–S_O(+1), Li has left its site. In Li_Ga–S_O(0), Li has left its site. DD-r²SCAN's and r²SCAN's rest on an extended curve.", "r²SCAN": 0.02}, {"member": "(0/-1)", "note": "It lies on site 1 of Ga's 2 kinds (4 O at a mean 1.84 Å in the crystal) and site 1 of O's 3 kinds (3 Ga at a mean 1.91 Å in the crystal). -1 is never the stable charge. Its own record has further notes. In Li_Ga–S_O(0), Li has left its site.", "HSE06": 0.09, "r²SCAN": 0.0}, {"member": "(-1/-2)", "note": "It lies on site 1 of Ga's 2 kinds (4 O at a mean 1.84 Å in the crystal) and site 1 of O's 3 kinds (3 Ga at a mean 1.91 Å in the crystal). -1 is never the stable charge. HSE06's, DD-r²SCAN's and HISS's rest on an extended curve."}]}]}